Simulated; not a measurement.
{"formula": "Mn2Al5", "space_group": "P6_3/mmc", "property": "magnetocrystalline anisotropy and orbital moments", "method": {"name": "r²SCAN with spin–orbit coupling, in the projected form, by second variation, summed by tetrahedra, without the spins' canting", "program": "dft", "known_error": "On 20 ferromagnetic metals in our tests, given their measured structures and orders, it had the measured easy direction for 16 and the anisotropy constant within a factor of two for 10, but another order can reverse its sign. r²SCAN has no unique form for spins that can tilt. On 60 random magnets with small cells, in the DFT code but with smearing, older PAW data and coarser k-meshes, the spin–orbit part in its multicollinear form, which we trust less, differed from the projected form's by a median of 21%, and had the other sign for 6."}, "notes": ["The anisotropy is for 0 K, and includes the dipolar energy. We haven't tested the orbital moments against measurements.", "The remaining notes are on the crystal's structure and ground state.", "r²SCAN can give a metal moments that are too large, or that the real one lacks, and can choose the wrong order."], "caution": "The crystal's structure or ground state is in some doubt; see the notes after the results.", "values": {"anisotropy_constant_MJ_per_m3": -0.29, "anisotropy_energy_meV_per_magnetic_atom": -0.093, "easy_plane_at_right_angles_to": "c", "direction_is_clear_of_the_k_point_error": true, "orbital_moments_μB": {"spins along c": {"Mn1": 0.01, "Mn2": 0.014}, "spins along a": {"Mn1": 0.02, "Mn2": 0.017}}}, "structure": {"cell": {"a": 7.628, "c": 8.136}, "sites": [["Mn", "2c", "1/3", "2/3", 0.25], ["Mn", "6h", 0.8823, 0.7646, 0.25], ["Al", "2a", 0, 0, 0], ["Al", "6h", 0.5349, 0.0698, 0.25], ["Al", "12k", 0.1983, 0.3966, 0.0475]], "relaxed_in": "r²SCAN", "starting_structure": "a calculated one from the Alexandria database"}, "ground_state": {"method": "r²SCAN", "program": "dft", "energy_above_hull_meV_per_atom": 12, "magnetic_order": "antiferromagnetic"}, "notes_on_the_results": {"notes": ["In the calculated order, spins are parallel out to 3.87 Å, and opposed in all of the Mn2–Mn2 pairs at 4.36 Å and in none at 4.93 Å. An element's sites are numbered as they come in the structure. The real crystal's pattern can be another.", "Spin–orbit coupling is added to the collinear state by second variation. In r²SCAN the spin moments within atomic spheres are Mn1 ±2.24, Mn2 ±2.52, Al2 ±0.05 μB.", "The spins lie in the plane at right angles to c. Along c they cost 0.093 meV per magnetic atom more, so K = −0.291 MJ/m³, to within about 0.014 from the k-points and how they are summed.", "In meV per magnetic atom, the energy along a less that along c is made of −0.039 from spin–orbit coupling in second variation with smearing, +0.001 from removing the smearing and −0.055 from the dipolar fields between the atoms (without a sample's shape). Half the change in each element's spin–orbit energy is Mn −0.038, Al −0.001. That splits what two elements cause together equally between them, and would add up to the first part if second order were exact.", "Orbital moments are means over a site's atoms, projected on orthogonalised (Löwdin) atomic orbitals, in second variation, and positive where parallel to the atom's spin.", "The dipolar part is summed over the spin density of the run without spin–orbit coupling. It leaves out each atom's field on itself, taking an atom to be all the points that lie nearest to it. With touching spheres as the atoms, it would be −0.056 meV per magnetic atom, in place of −0.055.", "In its projected form, r²SCAN sees the spin density only along the direction that is being tested, so a tilt of the spins away from that direction has no exchange field. Symmetry lets the spins cant when they lie along some of these directions. The projected form leaves out the energy of that canting, which can exceed the whole anisotropy, and reverse its sign.", "The finest k-mesh has 3,375 points. The directions' energies are summed on it by tetrahedra, which have no smearing but converge more slowly with the k-mesh. The density, the spin and orbital moments and the elements' shares have a Gaussian smearing of 0.1 eV. The PAW data and the cutoff, of 528 eV, are the defaults of the DFT code.", "The remaining notes are on the crystal's structure and ground state.", "Learned potentials relaxed some other structures of this formula and put them higher, and DFT didn't calculate them, so one may still be lower."]}, "run_times": {"this_property": ["r²SCAN single point (28 atoms, 5×5×5 k-mesh, spin-polarised): 70 s on 4 vCPUs (Intel Xeon).", "NumPy and SciPy, dipolar sum over the spin density: 34 s on 4 vCPUs (Intel Xeon).", "r²SCAN single point with force-theorem magnetic anisotropy, continued from the converged state, 2 runs (28 atoms, 5×5×5 k-mesh, spin-polarised): 9.2 min (10×10×10 k-mesh for the non-self-consistent bands) and 17 min (15×15×15 k-mesh for the non-self-consistent bands) on 4 vCPUs (Intel Xeon).", "Together these used 1.9 vCPU-hours."]}}